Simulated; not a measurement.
{"formula": "La8ZnGa2", "space_group": "C2/m", "property": "Bader charges", "method": {"name": "r²SCAN, with Bader's analysis of the density", "program": "our DFT code", "known_error": "In our tests on over 100 crystals, our DFT code's and VASP's mean charges of an element differed by 0.01 e in the median, and by about 0.3 e at most, in perchlorates, where our DFT code's match a calculation with all the electrons."}, "notes": ["Sites are numbered by element in the order of the structure's list, and are given only where an element's atoms differ by 0.05 e or more.", "A Bader charge is not an oxidation state: in a salt it's usually smaller, and in an alloy it also counts how the atoms share the space.", "Our own script averages the atoms' charges, and gives any maximum of the density on a bond between two like atoms of a non-metal or metalloid to those atoms.", "Electrons between the atoms, as in an electride, count as an atom's unless the density has a maximum there."], "values": {"mean_charges_e": {"La": 0.65, "Zn": -1.64, "Ga": -1.78}, "charges_of_unlike_sites_e": {"La1": 0.44, "La2": 0.83, "La3": 0.69, "La4": 0.64}, "mean_basin_volumes_Å3": {"La": 30.1, "Zn": 31.4, "Ga": 33.5}}, "structure": {"cell": {"a": 19.282, "b": 5.15, "c": 7.217, "beta": 108.94}, "sites": [["La", "4i", 0.0875, 0, 0.4635], ["La", "4i", 0.1628, 0, 0.9762], ["La", "4i", 0.296, 0, 0.6843], ["La", "4i", 0.4871, 0, 0.2309], ["Zn", "2a", 0, 0, 0], ["Ga", "4i", 0.3245, 0, 0.2794]], "relaxed_in": "r²SCAN", "starting_structure": "a calculated one from the Alexandria database"}, "ground_state": {"method": "r²SCAN", "program": "our DFT code", "energy_above_hull_meV_per_atom": 28, "magnetic_order": "none"}, "run_times": {"this_property": ["Our DFT code, r²SCAN single point with Bader charges (11 atoms, 315 k-points): 24 s on 16 vCPUs (AMD EPYC)."]}}